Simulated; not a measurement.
{"material": "amorphous Ta₂O₅ on Ga₂AsSb", "family": "amorphous insulators on silicon, germanium and other cubic channels", "design": {"channel": "Ga2AsSb", "host": "Ta", "guest": null, "share": 0.2, "nitrogen": 0}, "what": "one periodic stack of amorphous Ta₂O₅ and Ga₂AsSb(001), with two interfaces", "formula": "Ga48Ta38As20O107Sb20", "method": "A stack is periodic, with two abrupt interfaces on Ga₂AsSb(001), and has no native oxide, interlayer, hydrogen or fixed charge. Both of the channel's faces end in Ga. The insulator has just enough extra anions to take the electrons of the faces' cut bonds. The channel is an unstrained, ordered cell of eight atoms, and not a random alloy. The insulator was melted and quenched between the faces by the learned potential PET-MAD, with every mass set to 25 u, under restraints that keep the channel whole, its back bonds free of anions, the anions apart and the film unpolarised. Then r²SCAN relaxed it for up to about eight steps at one k-point, with the channel's inner planes held, and lined up the two sides by the potentials at their atoms. The insulator's edges are medians over 6 cells of the glass alone, which PET-MAD quenched and r²SCAN relaxed. They are from PBE0 with 1/ε∞ of exact exchange, in one snapshot of PET-MAD's zero-point and 300 K vibrations. The channel's edges are HSE06's at r²SCAN's lattice, with the valence edge raised as spin–orbit coupling raises r²SCAN's. The code is our DFT code, but for the channel's lattice and spin–orbit shift and the glass's ε∞, which are VASP's.", "check_against_measurements": {"summary": "This method failed its check, against internal photoemission from one group on 12 channels and photoemission from seven groups on silicon. Between channels, a change in the insulator's conduction edge over the channel's valence edge was 0.68 eV off (root mean square), where 0.5 was allowed and predicting no change gives 0.70. A change of insulator was 0.69 eV off for electrons, against 0.64, and 0.87 for holes, against 0.92. Without silica, both were about twice as far off as predicting no change. Against internal photoemission, the conduction edges of insulators other than silica lay 0.5 eV too low on silicon, on average, and 0.5 eV too high on germanium. Barriers for holes were 0.7 eV too high on average, and Al₂O₃'s and HfO₂'s on silicon 0.9 to 2.3 eV too high. Nine of the alloy channels weren't compared, SiGe among them. The channel's gap, which the barrier for electrons subtracts, is unchecked, as are the density, the permittivity and the bonds.", "properties": {}}, "caveats": ["The potential feels no long-range field, and it sets where the ions near the interface end up, and so the interface's dipole. Melting eight pairs again in r²SCAN moved their mean barriers by up to 0.7 eV, and the standard errors leave that out.", "A stack has a gap if r²SCAN gives it over 0.3 eV at its one k-point. The others are averaged in, and the mean is unsound if they are the majority.", "By our own rule, a cell is partly crystallised if its cations' strongest Bragg peak is over half a perfect crystal's. Glassy ones have 0.15 to 0.4 of it, and some lie between.", "The hybrid's gaps of these glasses can miss those of real films by about 2 eV either way. Silica's is 9.9 eV against a measured 8.9 (Afanas'ev and Stesmans, 2000)."], "this_stack": {"electron_barrier_ev": 1.509, "hole_barrier_ev": 3.765, "r2scan_gap_at_one_k_point_ev": 1.24}, "mean_of_all_stacks": {"electron_barrier_ev": 1.516, "hole_barrier_ev": 3.758, "percent_with_a_gap": 100.0}, "partly_crystallised": false, "strongest_bragg_peak_of_the_cations": 0.239, "mean_atom_of_the_channel_faces": {"bonds_to_insulator_anions": 2.0, "bonds_to_insulator_cations": 0.0, "bonds_along_the_face": 0.0, "share_with_under_four_bonds": 0.0}, "largest_force_left_ev_angstrom": 0.174, "quench_ps": 13.8, "structure_from_learned_potential": {"lattice_angstrom": [[11.814, 0.0, 0.0], [0.0, 11.814, 0.0], [0.0, 0.0, 34.463]], "sites_fractional": [["Ga", 0.033, 0.0449, 0.4288], ["Ga", 0.2301, 0.2432, 0.4146], ["Ga", 0.0407, 0.5095, 0.4272], ["Ga", 0.212, 0.7955, 0.4388], ["Ga", 0.561, 0.0279, 0.4272], ["Ga", 0.7278, 0.2555, 0.4308], ["Ga", 0.5176, 0.5448, 0.4326], ["Ga", 0.7309, 0.7315, 0.4295], ["As", 0.1211, 0.3771, 0.3782], ["Sb", 0.3905, 0.1213, 0.3859], ["As", 0.1263, 0.9017, 0.3849], ["Sb", 0.359, 0.6519, 0.3929], ["As", 0.6199, 0.3916, 0.3893], ["Sb", 0.873, 0.1388, 0.3878], ["As", 0.6371, 0.8756, 0.3858], ["Sb", 0.8884, 0.6273, 0.388], ["Ga", 0.0053, 0.2472, 0.3405], ["Ga", 0.2503, 0.008, 0.3417], ["Ga", 0.0138, 0.7577, 0.3441], ["Ga", 0.2487, 0.5114, 0.3436], ["Ga", 0.5144, 0.2585, 0.3444], ["Ga", 0.7484, 0.0038, 0.3436], ["Ga", 0.5061, 0.7536, 0.3455], ["Ga", 0.7459, 0.5032, 0.3451], ["As", 0.125, 0.125, 0.2999], ["Sb", 0.375, 0.375, 0.2999], ["As", 0.125, 0.625, 0.2999], ["Sb", 0.375, 0.875, 0.2999], ["As", 0.625, 0.125, 0.2999], ["Sb", 0.875, 0.375, 0.2999], ["As", 0.625, 0.625, 0.2999], ["Sb", 0.875, 0.875, 0.2999], ["Ga", 0.0087, 0.0, 0.2571], ["Ga", 0.2413, 0.25, 0.2571], ["Ga", 0.0087, 0.5, 0.2571], ["Ga", 0.2413, 0.75, 0.2571], ["Ga", 0.5087, 0.0, 0.2571], ["Ga", 0.7413, 0.25, 0.2571], ["Ga", 0.5087, 0.5, 0.2571], ["Ga", 0.7413, 0.75, 0.2571], ["As", 0.125, 0.375, 0.2142], ["Sb", 0.375, 0.125, 0.2142], ["As", 0.125, 0.875, 0.2142], ["Sb", 0.375, 0.625, 0.2142], ["As", 0.625, 0.375, 0.2142], ["Sb", 0.875, 0.125, 0.2142], ["As", 0.625, 0.875, 0.2142], ["Sb", 0.875, 0.625, 0.2142], ["Ga", 0.0087, 0.25, 0.1714], ["Ga", 0.2413, 0.0, 0.1714], ["Ga", 0.0087, 0.75, 0.1714], ["Ga", 0.2413, 0.5, 0.1714], ["Ga", 0.5087, 0.25, 0.1714], ["Ga", 0.7413, 0.0, 0.1714], ["Ga", 0.5087, 0.75, 0.1714], ["Ga", 0.7413, 0.5, 0.1714], ["As", 0.125, 0.125, 0.1285], ["Sb", 0.375, 0.375, 0.1285], ["As", 0.125, 0.625, 0.1285], ["Sb", 0.375, 0.875, 0.1285], ["As", 0.625, 0.125, 0.1285], ["Sb", 0.875, 0.375, 0.1285], ["As", 0.625, 0.625, 0.1285], ["Sb", 0.875, 0.875, 0.1285], ["Ga", 0.0081, 0.0058, 0.0848], ["Ga", 0.249, 0.2416, 0.0836], ["Ga", 0.0028, 0.5078, 0.0856], ["Ga", 0.2448, 0.7405, 0.0841], ["Ga", 0.5086, 0.0042, 0.0858], ["Ga", 0.7434, 0.2444, 0.0851], ["Ga", 0.5056, 0.5034, 0.0855], ["Ga", 0.7478, 0.7367, 0.0864], ["As", 0.116, 0.3698, 0.0449], ["Sb", 0.3906, 0.1286, 0.0368], ["As", 0.1343, 0.8819, 0.0456], ["Sb", 0.3617, 0.6036, 0.0382], ["As", 0.6265, 0.3777, 0.0467], ["Sb", 0.8657, 0.1138, 0.039], ["As", 0.6232, 0.8632, 0.0493], ["Sb", 0.8885, 0.6374, 0.0391], ["Ga", 0.9817, 0.2731, 0.0033], ["Ga", 0.2736, 0.9684, 0.001], ["Ga", 0.0091, 0.8046, 0.9963], ["Ga", 0.1838, 0.4994, 0.9952], ["Ga", 0.5322, 0.2665, 0.996], ["Ga", 0.7589, 0.9384, 0.0029], ["Ga", 0.4861, 0.7648, 0.0084], ["Ga", 0.7618, 0.4837, 0.0072], ["O", 0.3963, 0.2256, 0.6862], ["O", 0.4231, 0.4983, 0.4755], ["O", 0.1294, 0.6297, 0.7142], ["O", 0.8755, 0.8643, 0.9823], ["O", 0.8637, 0.2973, 0.6225], ["O", 0.9522, 0.5782, 0.828], ["O", 0.1511, 0.4615, 0.8592], ["Ta", 0.2532, 0.2936, 0.6654], ["O", 0.9777, 0.1453, 0.7845], ["Ta", 0.916, 0.372, 0.507], ["O", 0.6301, 0.6342, 0.4498], ["O", 0.9518, 0.7534, 0.7237], ["O", 0.0819, 0.2263, 0.8627], ["O", 0.6358, 0.3176, 0.6189], ["Ta", 0.7879, 0.4818, 0.783], ["Ta", 0.1222, 0.5906, 0.819], ["Ta", 0.0457, 0.1009, 0.834], ["O", 0.9933, 0.0815, 0.6063], ["O", 0.9508, 0.622, 0.9258], ["O", 0.876, 0.8154, 0.8701], ["Ta", 0.518, 0.4903, 0.7346], ["O", 0.2766, 0.6413, 0.8289], ["O", 0.2818, 0.8669, 0.4829], ["O", 0.1592, 0.9133, 0.6023], ["O", 0.4452, 0.9807, 0.5556], ["O", 0.8823, 0.891, 0.7975], ["O", 0.1098, 0.6358, 0.9893], ["O", 0.1075, 0.9904, 0.8718], ["Ta", 0.3137, 0.9716, 0.7897], ["O", 0.1775, 0.1195, 0.5489], ["O", 0.8407, 0.0413, 0.731], ["O", 0.2171, 0.3117, 0.7201], ["Ta", 0.1143, 0.3656, 0.8987], ["O", 0.5793, 0.2534, 0.8272], ["Ta", 0.1253, 0.7971, 0.7351], ["O", 0.2661, 0.877, 0.7489], ["O", 0.692, 0.4441, 0.8298], ["O", 0.4662, 0.7449, 0.8798], ["Ta", 0.209, 0.4742, 0.7234], ["Ta", 0.4989, 0.2902, 0.6505], ["O", 0.6863, 0.1989, 0.752], ["O", 0.1508, 0.4915, 0.778], ["O", 0.4213, 0.3451, 0.8644], ["O", 0.4814, 0.7919, 0.7857], ["O", 0.2322, 0.1417, 0.6364], ["O", 0.2453, 0.2919, 0.9175], ["O", 0.8236, 0.7967, 0.4679], ["O", 0.7263, 0.8317, 0.74], ["O", 0.265, 0.3162, 0.461], ["Ta", 0.5653, 0.0555, 0.5843], ["Ta", 0.5357, 0.4281, 0.8334], ["O", 0.2035, 0.0392, 0.9588], ["O", 0.5232, 0.7157, 0.958], ["O", 0.8552, 0.37, 0.9823], ["Ta", 0.6644, 0.0947, 0.9303], ["O", 0.3579, 0.5265, 0.7342], ["O", 0.9983, 0.4705, 0.5522], ["O", 0.3216, 0.1136, 0.4939], ["O", 0.2349, 0.3484, 0.5275], ["O", 0.322, 0.8922, 0.9079], ["Ta", 0.7519, 0.2748, 0.5838], ["O", 0.0885, 0.6788, 0.874], ["Ta", 0.275, 0.4661, 0.4864], ["O", 0.0183, 0.2642, 0.9498], ["O", 0.2518, 0.4549, 0.6688], ["O", 0.8163, 0.3122, 0.4713], ["Ta", 0.0806, 0.6019, 0.5509], ["O", 0.6768, 0.5436, 0.967], ["O", 0.8563, 0.3328, 0.7827], ["Ta", 0.4001, 0.2532, 0.9067], ["Ta", 0.2261, 0.0125, 0.9063], ["Ta", 0.1468, 0.0687, 0.5995], ["Ta", 0.9587, 0.8304, 0.4906], ["O", 0.6995, 0.9871, 0.8872], ["O", 0.526, 0.1438, 0.9089], ["O", 0.0923, 0.3037, 0.6469], ["Ta", 0.8675, 0.3053, 0.93], ["O", 0.4495, 0.0632, 0.7838], ["O", 0.904, 0.2529, 0.7057], ["O", 0.3204, 0.1183, 0.8847], ["O", 0.4879, 0.403, 0.7807], ["O", 0.9753, 0.4833, 0.4753], ["O", 0.216, 0.5766, 0.5243], ["Ta", 0.8656, 0.9896, 0.5844], ["O", 0.1907, 0.058, 0.8034], ["O", 0.7359, 0.6368, 0.7934], ["O", 0.569, 0.6388, 0.7373], ["O", 0.6801, 0.4481, 0.7476], ["O", 0.5367, 0.5063, 0.888], ["O", 0.7633, 0.6143, 0.8838], ["O", 0.8754, 0.491, 0.6676], ["Ta", 0.3975, 0.7631, 0.9296], ["Ta", 0.1849, 0.2163, 0.5027], ["Ta", 0.7828, 0.934, 0.8457], ["O", 0.6996, 0.9708, 0.5932], ["O", 0.9732, 0.6787, 0.6534], ["O", 0.5303, 0.4133, 0.6863], ["Ta", 0.966, 0.5915, 0.7014], ["O", 0.5012, 0.5879, 0.8195], ["O", 0.7011, 0.05, 0.8108], ["O", 0.8254, 0.1402, 0.5676], ["O", 0.9293, 0.8784, 0.6198], ["O", 0.5211, 0.1226, 0.6295], ["O", 0.9997, 0.9751, 0.4745], ["O", 0.9026, 0.9191, 0.54], ["Ta", 0.9155, 0.6651, 0.874], ["O", 0.3756, 0.3334, 0.6232], ["O", 0.1234, 0.676, 0.5969], ["O", 0.8904, 0.5505, 0.747], ["O", 0.0452, 0.9308, 0.743], ["O", 0.7927, 0.3784, 0.5464], ["O", 0.9881, 0.7124, 0.5311], ["O", 0.6392, 0.1419, 0.4479], ["O", 0.9475, 0.3862, 0.8927], ["O", 0.2816, 0.6595, 0.929], ["O", 0.6754, 0.8329, 0.822], ["O", 0.4502, 0.3175, 0.9536], ["Ta", 0.111, 0.6607, 0.9327], ["O", 0.6579, 0.9733, 0.9636], ["Ta", 0.9511, 0.3496, 0.6655], ["O", 0.3714, 0.8541, 0.9809], ["Ta", 0.3812, 0.9738, 0.503], ["O", 0.7276, 0.3776, 0.9127], ["O", 0.1401, 0.4795, 0.9406], ["O", 0.6535, 0.2008, 0.9722], ["Ta", 0.8819, 0.8942, 0.7459], ["O", 0.6156, 0.1787, 0.5591], ["O", 0.5037, 0.9591, 0.4725], ["O", 0.1377, 0.8252, 0.6773], ["Ta", 0.8556, 0.1946, 0.7534], ["Ta", 0.6701, 0.5222, 0.914], ["O", 0.0722, 0.7579, 0.4612], ["Ta", 0.6403, 0.748, 0.7751], ["O", 0.0454, 0.4444, 0.7035], ["Ta", 0.4127, 0.7186, 0.8291], ["O", 0.0879, 0.809, 0.9474], ["O", 0.9036, 0.0513, 0.85], ["O", 0.8138, 0.1608, 0.919], ["O", 0.0267, 0.2584, 0.509], ["Ta", 0.0624, 0.7918, 0.6315], ["O", 0.3266, 0.874, 0.83], ["O", 0.1111, 0.7215, 0.7847], ["Ta", 0.5934, 0.1426, 0.7917], ["O", 0.1883, 0.5326, 0.4477], ["O", 0.1354, 0.1544, 0.4486]]}, "structure_after_r2scan": {"lattice_angstrom": [[11.814, 0.0, 0.0], [0.0, 11.814, 0.0], [0.0, 0.0, 34.463]], "sites_fractional": [["Ga", 0.0304, 0.0363, 0.4282], ["Ga", 0.226, 0.2393, 0.414], ["Ga", 0.0394, 0.5054, 0.4286], ["Ga", 0.2108, 0.7856, 0.4371], ["Ga", 0.5573, 0.0245, 0.4263], ["Ga", 0.7259, 0.2528, 0.43], ["Ga", 0.514, 0.5394, 0.4329], ["Ga", 0.7295, 0.7259, 0.4289], ["As", 0.1181, 0.3753, 0.3784], ["Sb", 0.3885, 0.1207, 0.3863], ["As", 0.1264, 0.8983, 0.3843], ["Sb", 0.3573, 0.6475, 0.3929], ["As", 0.618, 0.3902, 0.3894], ["Sb", 0.872, 0.1355, 0.3883], ["As", 0.6366, 0.8728, 0.3857], ["Sb", 0.8884, 0.6238, 0.3884], ["Ga", 0.0024, 0.2444, 0.3405], ["Ga", 0.2499, 0.0075, 0.3416], ["Ga", 0.0121, 0.7556, 0.344], ["Ga", 0.247, 0.5094, 0.3436], ["Ga", 0.5133, 0.2573, 0.3442], ["Ga", 0.7473, 0.0026, 0.3434], ["Ga", 0.5047, 0.7521, 0.3454], ["Ga", 0.7451, 0.5017, 0.345], ["As", 0.125, 0.125, 0.2999], ["Sb", 0.375, 0.375, 0.2999], ["As", 0.125, 0.625, 0.2999], ["Sb", 0.375, 0.875, 0.2999], ["As", 0.625, 0.125, 0.2999], ["Sb", 0.875, 0.375, 0.2999], ["As", 0.625, 0.625, 0.2999], ["Sb", 0.875, 0.875, 0.2999], ["Ga", 0.0087, 0.0, 0.2571], ["Ga", 0.2413, 0.25, 0.2571], ["Ga", 0.0087, 0.5, 0.2571], ["Ga", 0.2413, 0.75, 0.2571], ["Ga", 0.5087, 0.0, 0.2571], ["Ga", 0.7413, 0.25, 0.2571], ["Ga", 0.5087, 0.5, 0.2571], ["Ga", 0.7413, 0.75, 0.2571], ["As", 0.125, 0.375, 0.2142], ["Sb", 0.375, 0.125, 0.2142], ["As", 0.125, 0.875, 0.2142], ["Sb", 0.375, 0.625, 0.2142], ["As", 0.625, 0.375, 0.2142], ["Sb", 0.875, 0.125, 0.2142], ["As", 0.625, 0.875, 0.2142], ["Sb", 0.875, 0.625, 0.2142], ["Ga", 0.0087, 0.25, 0.1714], ["Ga", 0.2413, 0.0, 0.1714], ["Ga", 0.0087, 0.75, 0.1714], ["Ga", 0.2413, 0.5, 0.1714], ["Ga", 0.5087, 0.25, 0.1714], ["Ga", 0.7413, 0.0, 0.1714], ["Ga", 0.5087, 0.75, 0.1714], ["Ga", 0.7413, 0.5, 0.1714], ["As", 0.125, 0.125, 0.1285], ["Sb", 0.375, 0.375, 0.1285], ["As", 0.125, 0.625, 0.1285], ["Sb", 0.375, 0.875, 0.1285], ["As", 0.625, 0.125, 0.1285], ["Sb", 0.875, 0.375, 0.1285], ["As", 0.625, 0.625, 0.1285], ["Sb", 0.875, 0.875, 0.1285], ["Ga", 0.0106, 0.0046, 0.0852], ["Ga", 0.251, 0.238, 0.083], ["Ga", 0.006, 0.5059, 0.0852], ["Ga", 0.2451, 0.7384, 0.0839], ["Ga", 0.5105, 0.0, 0.0852], ["Ga", 0.743, 0.2431, 0.0864], ["Ga", 0.5041, 0.5027, 0.0858], ["Ga", 0.7485, 0.7367, 0.0864], ["As", 0.1115, 0.3618, 0.0429], ["Sb", 0.3957, 0.124, 0.0352], ["As", 0.1326, 0.8768, 0.0448], ["Sb", 0.3605, 0.5986, 0.0363], ["As", 0.6224, 0.3723, 0.0483], ["Sb", 0.8665, 0.116, 0.04], ["As", 0.6217, 0.8558, 0.0468], ["Sb", 0.8905, 0.6385, 0.0392], ["Ga", 0.967, 0.2765, 0.0005], ["Ga", 0.2791, 0.9591, 0.0021], ["Ga", 0.9937, 0.8126, 0.9967], ["Ga", 0.1812, 0.4908, 0.9944], ["Ga", 0.5306, 0.2704, 0.9938], ["Ga", 0.7549, 0.9513, 0.0044], ["Ga", 0.4931, 0.7478, 0.0035], ["Ga", 0.7554, 0.486, 0.0121], ["O", 0.3721, 0.2085, 0.6858], ["O", 0.4214, 0.4888, 0.476], ["O", 0.1097, 0.6186, 0.717], ["O", 0.8685, 0.8813, 0.9798], ["O", 0.8422, 0.287, 0.6251], ["O", 0.9177, 0.5627, 0.8302], ["O", 0.1118, 0.4471, 0.8602], ["Ta", 0.2339, 0.2847, 0.6656], ["O", 0.9504, 0.1314, 0.7866], ["Ta", 0.9104, 0.3662, 0.5077], ["O", 0.6251, 0.6323, 0.4492], ["O", 0.9265, 0.7422, 0.7246], ["O", 0.0384, 0.222, 0.8642], ["O", 0.6148, 0.3047, 0.6185], ["Ta", 0.7767, 0.474, 0.7884], ["Ta", 0.0931, 0.573, 0.8218], ["Ta", 0.0138, 0.0906, 0.8377], ["O", 0.9828, 0.0679, 0.6053], ["O", 0.9288, 0.6251, 0.9307], ["O", 0.8516, 0.8005, 0.8694], ["Ta", 0.505, 0.4642, 0.7391], ["O", 0.2469, 0.6281, 0.8299], ["O", 0.2781, 0.8568, 0.4813], ["O", 0.1473, 0.899, 0.6048], ["O", 0.4364, 0.9679, 0.5547], ["O", 0.8445, 0.8795, 0.7974], ["O", 0.1092, 0.6278, 0.99], ["O", 0.0745, 0.9914, 0.8786], ["Ta", 0.285, 0.9664, 0.7925], ["O", 0.1648, 0.1003, 0.5465], ["O", 0.8103, 0.032, 0.7329], ["O", 0.1966, 0.2998, 0.7204], ["Ta", 0.0739, 0.3536, 0.9026], ["O", 0.5629, 0.2435, 0.8371], ["Ta", 0.0977, 0.7864, 0.7385], ["O", 0.2362, 0.8715, 0.7517], ["O", 0.6749, 0.437, 0.8334], ["O", 0.4437, 0.7368, 0.8775], ["Ta", 0.1904, 0.4616, 0.7256], ["Ta", 0.4818, 0.2717, 0.6514], ["O", 0.6626, 0.1916, 0.759], ["O", 0.1267, 0.479, 0.7797], ["O", 0.3956, 0.3373, 0.8685], ["O", 0.4529, 0.7722, 0.7842], ["O", 0.2148, 0.1379, 0.6334], ["O", 0.2115, 0.2788, 0.9185], ["O", 0.8224, 0.789, 0.4678], ["O", 0.6971, 0.8164, 0.7391], ["O", 0.2568, 0.3102, 0.4609], ["Ta", 0.5528, 0.0388, 0.5854], ["Ta", 0.5199, 0.4189, 0.84], ["O", 0.1993, 0.031, 0.9619], ["O", 0.5167, 0.6929, 0.9491], ["O", 0.8422, 0.3747, 0.9851], ["Ta", 0.6455, 0.0982, 0.9279], ["O", 0.3416, 0.4992, 0.7381], ["O", 0.9879, 0.4657, 0.553], ["O", 0.3165, 0.1049, 0.4929], ["O", 0.2341, 0.3329, 0.5278], ["O", 0.2903, 0.8746, 0.9065], ["Ta", 0.7364, 0.2631, 0.5843], ["O", 0.0588, 0.664, 0.8752], ["Ta", 0.2738, 0.4564, 0.4876], ["O", 0.9836, 0.2637, 0.9463], ["O", 0.2329, 0.446, 0.6706], ["O", 0.8107, 0.31, 0.4715], ["Ta", 0.0783, 0.592, 0.5527], ["O", 0.6582, 0.5574, 0.9786], ["O", 0.8388, 0.3225, 0.7861], ["Ta", 0.369, 0.2469, 0.9104], ["Ta", 0.2035, 0.0029, 0.9093], ["Ta", 0.1355, 0.054, 0.5978], ["Ta", 0.959, 0.8213, 0.4893], ["O", 0.6759, 0.9731, 0.8907], ["O", 0.4974, 0.1372, 0.9142], ["O", 0.0712, 0.2921, 0.6497], ["Ta", 0.8179, 0.3184, 0.9314], ["O", 0.4185, 0.0619, 0.7882], ["O", 0.879, 0.2427, 0.7084], ["O", 0.2989, 0.1055, 0.8867], ["O", 0.4787, 0.3784, 0.7854], ["O", 0.9723, 0.4772, 0.4763], ["O", 0.215, 0.5606, 0.528], ["Ta", 0.8538, 0.9751, 0.5843], ["O", 0.1593, 0.046, 0.8085], ["O", 0.7119, 0.6268, 0.7944], ["O", 0.5471, 0.6169, 0.7393], ["O", 0.6677, 0.4379, 0.7525], ["O", 0.5153, 0.503, 0.891], ["O", 0.7304, 0.6268, 0.893], ["O", 0.8527, 0.4792, 0.6711], ["Ta", 0.3745, 0.7529, 0.9273], ["Ta", 0.1792, 0.2052, 0.5019], ["Ta", 0.7507, 0.9172, 0.8472], ["O", 0.6884, 0.9559, 0.5936], ["O", 0.9564, 0.6662, 0.6549], ["O", 0.5181, 0.3843, 0.6914], ["Ta", 0.9458, 0.5804, 0.7032], ["O", 0.4728, 0.5703, 0.8207], ["O", 0.6603, 0.0352, 0.8156], ["O", 0.812, 0.1288, 0.5699], ["O", 0.9165, 0.8655, 0.6204], ["O", 0.5062, 0.1081, 0.6306], ["O", 0.0011, 0.9664, 0.4745], ["O", 0.8949, 0.9092, 0.5397], ["Ta", 0.8873, 0.6508, 0.8777], ["O", 0.3611, 0.3271, 0.6254], ["O", 0.1132, 0.6605, 0.6006], ["O", 0.8751, 0.5391, 0.7502], ["O", 0.0146, 0.9188, 0.7463], ["O", 0.7835, 0.3648, 0.5474], ["O", 0.9994, 0.7098, 0.5307], ["O", 0.6371, 0.1384, 0.4464], ["O", 0.9101, 0.4009, 0.8967], ["O", 0.2625, 0.6476, 0.9273], ["O", 0.6436, 0.8172, 0.8232], ["O", 0.4266, 0.3161, 0.9555], ["Ta", 0.0902, 0.6529, 0.9351], ["O", 0.6479, 0.9971, 0.9681], ["Ta", 0.9292, 0.3379, 0.6684], ["O", 0.3749, 0.8419, 0.9774], ["Ta", 0.3763, 0.9643, 0.5016], ["O", 0.6969, 0.4168, 0.9224], ["O", 0.1167, 0.471, 0.9409], ["O", 0.6568, 0.2264, 0.9651], ["Ta", 0.8511, 0.8837, 0.7461], ["O", 0.6035, 0.1619, 0.5604], ["O", 0.4995, 0.9548, 0.4713], ["O", 0.1153, 0.8145, 0.6804], ["Ta", 0.8299, 0.1855, 0.7565], ["Ta", 0.6238, 0.5612, 0.9252], ["O", 0.0676, 0.7489, 0.4578], ["Ta", 0.6136, 0.7325, 0.7748], ["O", 0.0266, 0.4339, 0.7046], ["Ta", 0.3846, 0.7038, 0.8281], ["O", 0.0762, 0.8038, 0.9486], ["O", 0.8715, 0.0332, 0.85], ["O", 0.7788, 0.1786, 0.9082], ["O", 0.0211, 0.2529, 0.5085], ["Ta", 0.0489, 0.7788, 0.6333], ["O", 0.3039, 0.8622, 0.8302], ["O", 0.0798, 0.7082, 0.7869], ["Ta", 0.5633, 0.1404, 0.7982], ["O", 0.1865, 0.5267, 0.4502], ["O", 0.1314, 0.1483, 0.4474]]}, "definitions": "The barrier for holes is the channel's valence edge less the insulator's, and that for electrons is the insulator's conduction edge less the channel's. By our own rule, the glass's valence edge passes over one filled level for every 20 anions, which in oxides usually puts it 0.2 to 0.7 eV under the highest, and with nitrogen can put it further. Its conduction edge passes over up to as many empty levels that are spread over fewer than ten atoms.", "run_times": ["r²SCAN and HSE06 on the channel's crystal in our DFT code (8 atoms): 91 s on 16 vCPUs (AMD EPYC).", "melt, quench and vibrations of the glass with PET-MAD, 6 runs (98 atoms): 900 to 1,981 s each on 4 vCPUs (AMD EPYC, Intel Xeon).", "r²SCAN relaxation of the glass in our DFT code, 6 runs (98 atoms): 135 to 507 s each on 16 vCPUs (AMD EPYC, Intel Xeon).", "levels of the glass in our DFT code, once with HSE06 and twice with dielectric-dependent PBE0, 6 runs (98 atoms): 205 to 414 s each on 16 vCPUs (AMD EPYC).", "melt and quench of the insulator on the channel with PET-MAD, 10 runs (233 atoms): 555 to 1,375 s each on 16 vCPUs (AMD EPYC, Intel Xeon).", "r²SCAN relaxation of the stack in our DFT code, 10 runs (233 atoms): 242 to 580 s each on 16 vCPUs (AMD EPYC, Intel Xeon)."]}